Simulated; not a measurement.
{"fragment": "CF2C(O)O", "formula": "C2O2F2", "face": "Cu(111)", "about": "Part of a network of reactions for the thermal atomic layer deposition of Cu on itself. The slab was cut from the crystal at rev-vdW-DF2's lattice (a = 3.608 Å), and is 6.2 Å thick, with its lowest 50% of atoms held. In rev-vdW-DF2's tests of this slab with Cl, CO and an adatom, a finer k-mesh than the energies' moved an energy of adsorption by up to 0.02 eV (1.4%), a wider cell (where the site was the same) by 0.03 eV (2.2%), and more held layers by 0.04 eV (3.0%), where the percentages are of those energies' mean size.", "method": "Plane-wave PAW DFT. rev-vdW-DF2 made the structures and vibrations, from starts that learned potentials proposed, and r²SCAN+rVV10, optB88-vdW and RPBE are single points on those structures. optB88-vdW is close kin to rev-vdW-DF2, so their agreement shows little, and RPBE has no dispersion, so it binds large fragments too weakly. A star marks what is adsorbed. Each fragment is alone in its cell on a clean face, where a film that grows is crowded and rough. Energies are electronic, with no zero-point energy unless they say so. The slab is Cu64, with its lowest 32 atoms held, in a cell of 0.90 nm² by 22.5 Å, with a dipole correction. Its k-mesh is 2×2 shifted for structures and 4×4 shifted for energies, which are extrapolated from a Gaussian smearing of 0.2 eV. Each energy had a search for lower electronic states. rev-vdW-DF2's also tested for a magnet, and the other methods have spin only where it found one. Free molecules and solids were relaxed in rev-vdW-DF2 too, in cells and meshes of their own, and each method has one cutoff for them and the slab. Atoms count as bonded within 1.22 times the sum of their covalent radii plus 0.1 Å, and hollows of different stacking aren't told apart. Wavenumbers are with the slab held still, so by the reduced mass the stretch of a bond to one of its atoms is too low, by up to about half where that atom is much the lighter.", "search": "The learned potential PET-MAD relaxed 112 starts, which were made by docking it at random sites. It then tried 96 changes to the lowest. Another learned potential relaxed 144 more starts. DFT relaxed 5 of the proposed structures.", "known_errors": ["Against 9 binding energies of H, O and small molecules on Ru, Rh and Ir, derived from measurements, the mean absolute error was 0.33 eV (29% of the mean size) in rev-vdW-DF2, 0.49 (43%) in r²SCAN+rVV10, 0.33 (29%) in optB88-vdW and 0.29 (25%) in RPBE. In rev-vdW-DF2, all of them were too strong. RPBE's error is mostly that of NH₃ and two alkanes, which it binds too weakly or not at all. In rev-vdW-DF2, 7 differences between them of over 0.2 eV (0.61 on average) were 25% off, and 100% had the right sign. So rev-vdW-DF2 missed our pass mark (0.2 eV and 25%, with differences under 50% off and 85% right in sign). Trends between faces are barely tested. No measured case had a halogen, a precursor or a large ligand, or was on Mo or a compound.", "A random 75 early fragments were searched again, about three times as hard and from another seed. In rev-vdW-DF2 that found a state over 0.1 eV lower (3% of a mean formation energy) in 6 of them, by at most 0.8 eV. The larger ones among them had had about 50 to 65 starts on PET-MAD, where later ones have 112."], "first_starts_that_became_something_else_on_PET-MAD": {"cyclo[C(O)CF2O]*": 2}, "formation_energy_eV": {"reaction": "2 H2O(g) + 2 CH4(g) + 2 HF(g) → CF2C(O)O* + 7 H2(g)", "rev-vdW-DF2": 4.93, "r²SCAN+rVV10": 4.96, "optB88-vdW": 4.7, "RPBE": 6.48, "range": "1.78 eV, 34% of their mean size (0.26 eV without RPBE)", "signs": "agree"}, "in_rev-vdW-DF2": {"bonded": "O to 1 Cu (×2); C to 1 Cu", "bonds_to_the_slab_Å": {"O1–Cu(s)": [2.0], "O3–Cu(s)": [2.0], "C4–Cu(s)": [2.04]}, "own_bonds_Å": {"O1–C2": 1.27, "C2–O3": 1.27, "C2–C4": 1.53, "C4–F5": 1.36, "C4–F6": 1.37}, "bader_charge_e": -0.98, "bader_charges_e": {"O1": -1.12, "C2": 1.55, "O3": -1.12, "C4": 0.98, "F5": -0.64, "F6": -0.64}, "work_function_eV": {"clean": 5.02, "with_it": 5.73}, "d_band_centre_of_the_bonded_atoms_when_clean_eV": -2.44, "largest_move_of_a_slab_atom_Å": 0.13, "wavenumbers_cm-1": "35 52 70 162 163 237 270 278 371 504 523 588 728 797 1041 1064 1220 1440", "poses_and_their_eV_above_it_on_the_structures_mesh": [["O to 1 Cu (×2); C to 1 Cu", 0.0], ["O to 2 Cu; C to 1 Cu", 0.18]], "structure_Å": "O1 0.00 0.00 2.03; C2 0.06 1.27 2.12; O3 1.12 1.97 2.03; C4 -1.27 2.02 2.12; F5 -1.19 3.24 2.74; F6 -2.27 1.33 2.73; Cu(s) -0.09 -0.23 0.04; Cu(s) 1.28 2.15 0.04; Cu(s) -1.43 2.13 0.09"}, "run_times": ["a search for a fragment's poses with the learned potential PET-MAD (70 atoms): 488 s on 16 vCPUs (Intel Xeon).", "relaxations with a learned potential, and not DFT (70 atoms): 24 s on one shared H100.", "rev-vdW-DF2 relaxation of a slab, 6 runs (64 to 70 atoms): 33 to 277 s each on 16 vCPUs (AMD EPYC, Intel Xeon).", "rev-vdW-DF2 single point on a slab, with a search for lower electronic states, 3 runs (64 to 70 atoms): 61 to 372 s each on 16 vCPUs (AMD EPYC, Intel Xeon).", "r²SCAN+rVV10 single point on a slab, with a search for lower electronic states, 2 runs (64 to 70 atoms): 156 to 287 s each on 16 vCPUs (AMD EPYC).", "optB88-vdW single point on a slab, with a search for lower electronic states, 2 runs (64 to 70 atoms): 51 to 89 s each on 16 vCPUs (AMD EPYC, Intel Xeon).", "RPBE single point on a slab, with a search for lower electronic states, 2 runs (64 to 70 atoms): 42 to 48 s each on 16 vCPUs (AMD EPYC).", "rev-vdW-DF2 force constants of an adsorbate by finite differences in the DFT code (70 atoms): 401 s on 16 vCPUs (AMD EPYC)."]}